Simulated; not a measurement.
{"step": "Al(CH3CH(CH2)CH3)2* + TiBr4* → Al(CH3CH(CH2)CH3)2Br* + TiBr3*", "abbreviations": {"CH3CH(CH2)CH3": "isobutyl, C4H9"}, "face": "Al₃Ti(110)", "about": "Part of a network of reactions for the thermal atomic layer deposition of Al3Ti on itself. The slab was cut from the crystal at rev-vdW-DF2's lattice (a = 3.833, c = 8.610 Å), and is 8.1 Å thick, with its lowest 57% of atoms held and Al outermost. In rev-vdW-DF2 it had the lowest surface energy of 23 endings of 9 low-index faces that aren't polar, each in its smallest cell, at chemical potentials midway between those of the film's equilibria with its two neighbouring solids. In rev-vdW-DF2's tests of this slab with Cl, CO and an adatom, a finer k-mesh than the energies' moved an energy of adsorption by up to 0.03 eV (1.9%), a wider cell (where the site was the same) by 0.007 eV (0.5%), and more held layers by 0.07 eV (4.5%), where the percentages are of those energies' mean size.", "method": "Plane-wave PAW DFT in our DFT code. rev-vdW-DF2 made the structures and vibrations, from starts that learned potentials proposed, and r²SCAN+rVV10, optB88-vdW and RPBE are single points on those structures. optB88-vdW is close kin to rev-vdW-DF2, so their agreement shows little, and RPBE has no dispersion, so it binds large fragments too weakly. A star marks what is adsorbed. Each fragment is alone in its cell on a clean face, where a film that grows is crowded and rough. Energies are electronic, with no zero-point energy unless they say so. The slab is Al88Ti24, with its lowest 64 atoms held, in a cell of 1.87 nm² by 27.5 Å, with a dipole correction. Its k-mesh is 2×2 shifted for structures and 2×2 shifted for energies, which are extrapolated from a Gaussian smearing of 0.2 eV. Each energy had a search for lower electronic states. rev-vdW-DF2's also tested for a magnet, and the other methods have spin only where it found one. Wavenumbers are with the slab held still, so by the reduced mass the stretch of a bond to one of its atoms is too low, by up to about half where that atom is much the lighter. Reactants and products are each at their lowest found, and apart, from runs that aren't among those timed here. For a metal complex that any cycle doses, a whole silane, H2, O2, O3 and N2O, that is only among the forms in which it lands from the gas. Atoms count as bonded within 1.22 times the sum of their covalent radii plus 0.1 Å, and hollows of different stacking aren't told apart.", "search": "The learned potential PET-MAD began 18 scans and 40 guesses with the bonds half made, and refined the lowest, which it also tried at 24 other places. Another learned potential climbed from 32 copies of the lowest tops. DFT tried 3 of the lowest paths, and a lower one may exist. Moves between sites and conformers are taken to be faster than the step. One calculator jumped between all these structures, which is the likely cause of any warning on its trajectory's energy.", "known_errors": ["Against 15 barriers of small molecules on Ru, Rh, Ir and NiAl, derived from measurements (three are those of functionals that match molecular beams, one of them RPBE), the mean absolute error was 0.41 eV (46% of the mean size) in rev-vdW-DF2, 0.50 (55%) in r²SCAN+rVV10, 0.35 (39%) in optB88-vdW and 0.16 (18%) in RPBE. On average rev-vdW-DF2 put the 7 from the gas 0.56 eV (77%) too low, the 5 splittings on the surface 0.29 eV (31%) too low and the 3 recombinations 0.28 eV (22%) too high. In rev-vdW-DF2, 29 differences between them of over 0.2 eV (0.87 on average) were 58% off, and 86% had the right sign. So rev-vdW-DF2 missed our pass mark (0.2 eV and 25%, with differences under 50% off and 85% right in sign). RPBE met it. Trends between faces are barely tested. No measured case had a halogen, a precursor or a large ligand, or was on Mo or a silicide.", "In all 26 whole reactions that were checked against tabulated enthalpies (of metal halides, carbonyls and RuO₄), all four methods put the way from the gaseous precursor to the film too far uphill, by a mean 1.6 to 1.9 eV a molecule (47% to 57% of the mean size). Their spread doesn't show this error, and how it's shared among the steps is unknown.", "A random 162 steps were searched again on PET-MAD alone, about three times as hard and from another seed. In rev-vdW-DF2 its top was over 0.1 eV lower (about 14% of a typical barrier) in 24, and that much higher in 11. Only 10 of the lower ones were converged saddles that lead to the products, and those were at most 0.5 eV lower.", "As a test of the program alone, VASP made r²SCAN+rVV10 single points on the same structures for 1099 steps of smaller fragments without spin. Its barriers differed from our DFT code's by a mean 0.004 eV (0.6% of their mean size), and by at most 0.03."], "outcome": "The top is a saddle that was converged on DFT's forces, with a negative curvature along its mode. DFT relaxations from its two sides gave the structures before and after it. Those could stop at 0.05 eV/Å, so either may be a shelf and no true minimum.", "top_above_the_reactants_eV": {"rev-vdW-DF2": 0.51, "r²SCAN+rVV10": 0.53, "optB88-vdW": 0.47, "RPBE": 0.87, "range": "0.40 eV, 67% of their mean size (0.06 eV without RPBE)"}, "reaction_energy_eV": {"rev-vdW-DF2": 0.25, "r²SCAN+rVV10": 0.14, "optB88-vdW": 0.27, "RPBE": 0.27, "range": "0.13 eV, 56% of their mean size (0.13 eV without RPBE)", "signs": "agree"}, "rates": {"about": "By transition-state theory, at kT/h over the highest in free energy of the top and the two sides, with no tunnelling, diffusion or count of equivalent paths. Where two fragments meet, a constant is per site, and is to be multiplied by both coverages. The adsorbate's atoms vibrate harmonically on a rigid slab, with imaginary modes and those under 50 cm⁻¹ raised to that, which understates the entropy of what is loosely bound.", "°C": [200, 300, 400], "forward": {"rev-vdW-DF2_zero_point_change_to_the_top_eV": -0.01, "rev-vdW-DF2_prefactor_over_the_top_at_300_°C_per_s": "6.9e+11", "log10_rate_constant_per_s": {"rev-vdW-DF2": [6.5, 7.5, 8.1], "r²SCAN+rVV10": [6.3, 7.3, 8.0], "optB88-vdW": [6.9, 7.7, 8.3], "RPBE": [2.7, 4.3, 5.4], "range": [4.2, 3.4, 2.9], "range_without_RPBE": [0.6, 0.4, 0.3]}}, "backward": {"rev-vdW-DF2_zero_point_change_to_the_top_eV": -0.02, "rev-vdW-DF2_prefactor_over_the_top_at_300_°C_per_s": "9.5e+11", "log10_rate_constant_per_s": {"rev-vdW-DF2": [9.4, 9.9, 10.2], "r²SCAN+rVV10": [8.1, 8.7, 9.2], "optB88-vdW": [10.0, 10.3, 10.6], "RPBE": [5.8, 6.9, 7.7], "range": [4.2, 3.4, 2.9], "range_without_RPBE": [1.9, 1.6, 1.4]}}}, "in_rev-vdW-DF2": {"apart": {"Al(CH3CH(CH2)CH3)2*": "Al to 4 Al and 1 Ti", "TiBr4*": "Ti to 4 Al and 1 Ti; Br to 1 Al (×4)", "Al(CH3CH(CH2)CH3)2Br*": "Al to 3 Al and 1 Ti; Br to 1 Al; C to 1 Al", "TiBr3*": "Ti to 4 Al and 1 Ti; Br to 1 Al (×3)"}, "along_the_path": {"before": {"eV_against_the_top_on_the_structures_mesh": -0.43, "parting_Ti28–Br32_Å": 2.58, "forming_Al1–Br32_Å": 3.15, "bonded": "Al to 3 Al and 1 Ti; Ti to 4 Al and 1 Ti; Br to 1 Al (×4)"}, "top": {"eV_against_the_top_on_the_structures_mesh": 0.0, "parting_Ti28–Br32_Å": 3.68, "forming_Al1–Br32_Å": 2.68, "bonded": "Al to 3 Al and 1 Ti; Ti to 4 Al and 1 Ti; Br to 1 Al (×3); Br to 2 Al"}, "after": {"eV_against_the_top_on_the_structures_mesh": -0.61, "parting_Ti28–Br32_Å": 4.88, "forming_Al1–Br32_Å": 2.67, "bonded": "Al to 4 Al and 1 Ti; C to 1 Al; Ti to 4 Al and 1 Ti; Br to 1 Al (×4)"}}, "at_the_top": {"bonds_to_the_slab_Å": {"Al1–Al(s)": [2.95, 3.14, 3.15], "Al1–Ti(s)": [3.08], "Ti28–Ti(s)": [2.7], "Ti28–Al(s)": [2.91, 2.93, 3.01, 3.04], "Br29–Al(s)": [2.6], "Br30–Al(s)": [2.56], "Br31–Al(s)": [2.54], "Br32–Al(s)": [2.66, 3.02]}, "own_bonds_Å": {"Al1–C2": 2.02, "C2–C5": 1.53, "C5–C7": 1.53, "C5–C11": 1.53, "Al1–C15": 2.02, "C15–C18": 1.54, "C18–C20": 1.53, "C18–C24": 1.53, "Ti28–Br29": 2.52, "Ti28–Br30": 2.56, "Ti28–Br31": 2.57, "Al1–Br32": 2.68}, "bader_charge_e": -1.59, "bader_charges_e": {"Al1": 1.63, "C2": -0.65, "C5": 0.09, "C7": 0.02, "C11": 0.02, "C15": -0.66, "C18": 0.07, "C20": 0.02, "C24": 0.03, "Ti28": 1.12, "Br29": -0.67, "Br30": -0.69, "Br31": -0.68, "Br32": -0.77}, "work_function_eV": {"clean": 4.31, "with_it": 4.46}, "d_band_centre_of_the_bonded_atoms_when_clean_eV": 1.23, "moment_of_the_cell_μB": 0.47, "largest_move_of_a_slab_atom_Å": 0.11, "wavenumbers_cm-1": "29i 31 38 40 49 63 67 70 76 80 85 89 91 93 98 101 106 111 119 125 132 149 161 201 203 214 227 229 259 263 268 287 309 341 373 388 413 422 555 595 611 650 804 817 885 887 928 928 939 950 987 997 1044 1058 1135 1143 1153 1156 1185 1194 1264 1270 1295 1298 1340 1342 1360 1362 1377 1383 1420 1421 1430 1430 1445 1446 1447 1453 2723 2795 2846 2877 2883 2891 2908 2927 2931 2935 2956 2965 2985 2986 2989 2993 3000 3030", "structure_Å": "Al1 0.00 0.00 1.82; C2 0.71 -1.44 3.04; H3 0.50 -0.92 4.00; H4 -0.06 -2.24 3.00; C5 2.08 -2.12 3.18; H6 2.28 -2.71 2.25; C7 2.04 -3.11 4.36; H8 1.27 -3.88 4.21; H9 1.81 -2.56 5.29; H10 3.01 -3.61 4.50; C11 3.24 -1.15 3.37; H12 3.08 -0.52 4.26; H13 3.35 -0.47 2.51; H14 4.19 -1.69 3.49; C15 -1.59 0.81 2.76; H16 -1.94 1.67 2.16; H17 -1.16 1.27 3.68; C18 -2.82 -0.03 3.17; H19 -3.14 -0.67 2.32; C20 -4.01 0.88 3.51; H21 -4.91 0.30 3.76; H22 -4.25 1.55 2.67; H23 -3.76 1.52 4.37; C24 -2.54 -0.97 4.34; H25 -3.46 -1.50 4.64; H26 -2.18 -0.41 5.22; H27 -1.78 -1.73 4.10; Ti28 0.57 5.35 1.48; Br29 2.88 5.40 2.51; Br30 -1.58 4.56 2.62; Br31 0.14 7.67 2.50; Br32 1.68 1.99 2.48; Ti(s) -0.03 0.26 -1.25; Al(s) -2.47 -0.58 -0.04; Al(s) 2.38 1.09 0.08; Al(s) -0.33 -2.28 -0.02; Ti(s) 0.52 5.31 -1.22; Al(s) -1.95 4.46 0.09; Al(s) 2.98 6.15 0.02; Al(s) 0.79 7.88 0.05; Al(s) 0.22 2.75 -0.05"}}, "notes": ["Whatever has over nine atoms other than H is in a wider cell than the rest. Each energy is taken against its own cell's clean slab.", "Past the top further bonds part, to give Al(CH3CH(CH2)CH3)Br* + TiBr3* + CH3CH(CH2)CH3*, so the path doesn't end at the equation's products, and any backward rate follows only from detailed balance."], "doubts": ["Some of these results are doubtful; see the notes after them."], "notes_on_the_results": {"doubts": ["TiBr4* has a moment in r²SCAN+rVV10 that differs from rev-vdW-DF2's by over 2 μB, so that energy may include the slab's own magnetism.", "TiBr4* had the program's warning on its electronic state: unconfirmed state.", "TiBr3* has a moment in r²SCAN+rVV10 that differs from rev-vdW-DF2's by over 2 μB, so that energy may include the slab's own magnetism.", "TiBr3* had the program's warning on its electronic state: unconfirmed state.", "The top has a moment in r²SCAN+rVV10 that differs from rev-vdW-DF2's by over 2 μB, so that energy may include the slab's own magnetism.", "The top had the program's warning on its electronic state: unconfirmed state."]}, "run_times": ["a search for a fragment's poses with the learned potential PET-MAD (139 atoms): 1,130 s on 16 vCPUs (AMD EPYC).", "a search for a step's saddles with the learned potential PET-MAD (144 atoms): 2,858 s on 16 vCPUs (AMD EPYC).", "rev-vdW-DF2 search for a saddle and its ends in our DFT code, with the learned potential PET-MAD choosing the steps, 2 runs (144 atoms): 3,774 to 21,596 s each on 16 vCPUs (Intel Xeon).", "rev-vdW-DF2 relaxation of a slab in our DFT code (112 atoms): 39 s on 16 vCPUs (AMD EPYC).", "rev-vdW-DF2 single point on a slab in our DFT code, with a search for lower electronic states, 3 runs (112 to 144 atoms): 21 to 200 s each on 16 vCPUs (AMD EPYC).", "r²SCAN+rVV10 single point on a slab in our DFT code, with a search for lower electronic states, 2 runs (112 to 144 atoms): 121 to 1,307 s each on 16 vCPUs (AMD EPYC).", "optB88-vdW single point on a slab in our DFT code, with a search for lower electronic states, 2 runs (112 to 144 atoms): 41 to 301 s each on 16 vCPUs (AMD EPYC, Intel Xeon).", "RPBE single point on a slab in our DFT code, with a search for lower electronic states, 2 runs (112 to 144 atoms): 27 to 312 s each on 16 vCPUs (AMD EPYC, Intel Xeon).", "searches for saddles and their ends with a learned potential, and not DFT (144 atoms): 25 s on one shared H100.", "rev-vdW-DF2 force constants of an adsorbate by finite differences in our DFT code, 6 runs (144 atoms): 1,208 to 3,670 s each on 16 vCPUs (AMD EPYC, Intel Xeon)."]}